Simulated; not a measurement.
{"formula": "NdPd2Ge", "space_group": "Pnma", "property": "electric field gradients and quadrupole couplings", "method": {"name": "r²SCAN", "program": "our DFT code", "known_error": "In our tests on 74 crystals, 83 quadrupole couplings of various elements lay typically 10% from the measured ones, and within 25% four times in five, though small ones can be far off."}, "notes": ["The gradients are for atoms at rest. Vzz is the tensor's principal value of largest size. A coupling is the size of eQVzz/h, for the isotope's tabulated quadrupole moment Q (Stone, IAEA, INDC(NDS)-0833, 2021).", "The gradient at Pd is what is left of large parts that cancel. In our repeats of gradients over 0.3 × 10²¹ V/m² that passed our other checks, our DFT code's and VASP's sizes differed by over a quarter at 3 of 36 sites of Pd and 12 of 55 of Pt.", "In our tests on five metals of lanthanides with 4f in the core, each relaxed in both codes, our DFT code's and VASP's gradients at atoms other than the lanthanide and Pt differed by up to a quarter, and small ones and their asymmetries by more.", "Any hyperfine field from the 4f moments of Nd is left out.", "The remaining notes are on the crystal's structure and ground state.", "Nd is calculated as trivalent, with its 4f electrons held in the core, so their moment and levels are left out. Its PAW file is pslibrary's, regenerated with an added f projector that was set by agreement with VASP."], "caution": "Some of these results are doubtful; see the notes after them.", "structure": {"cell": {"a": 7.629, "b": 7.024, "c": 5.727}, "sites": [["Nd", "4c", 0.0327, 0.25, 0.1496], ["Pd", "8d", 0.177, 0.0523, 0.5889], ["Ge", "4c", 0.3771, 0.25, 0.8489]], "relaxed_in": "r²SCAN", "starting_structure": "a calculated one from the Materials Project"}, "values": {"sites": {"Nd": {"Vzz_1e21_V_per_m2": null}, "Pd": {"Vzz_1e21_V_per_m2": -6.78, "asymmetry": 0.7, "isotope": "105Pd", "quadrupole_coupling_size_MHz": 108, "highest_NQR_line_MHz": 30.1}, "Ge": {"Vzz_1e21_V_per_m2": 5.06, "asymmetry": 0.93, "Vzz_axis": "at 57° to its shortest bond (to Pd)", "isotope": "73Ge", "quadrupole_coupling_size_MHz": 24.0, "highest_NQR_line_MHz": 3.7}}}, "ground_state": {"method": "r²SCAN", "program": "our DFT code", "energy_above_hull_meV_per_atom": 0, "magnetic_order_without_4f_moments": "none"}, "notes_on_the_results": {"notes": ["In 10²¹ V/m², Vzz comes out as +8.03 (asymmetry 0.44) at Nd. That isn't given as a value, since the 4f electrons are frozen as a round shell, which leaves out their own gradient.", "By Löwdin's projections, Ge's p orbital along the axis of Vzz holds 0.98 electrons, and the two across it 1.06 each on average. These counts move charge from anions to cations, so they compare only between sites with like neighbours, and to about 0.03 electron. In our tests an imbalance of under 0.2 electron followed the gradient poorly.", "At Pd, a coarser mesh of k-points may change the gradient by up to a quarter, or by 0.04 × 10²¹ V/m² where it is small.", "Where the asymmetry is near 1, Vzz's sign and axis say little."]}, "run_times": {"this_property": ["Our DFT code, r²SCAN single point with electric field gradients, 2 runs (16 atoms): 20 s (300 k-points) and 30 s (576 k-points) on 16 vCPUs (AMD EPYC).", "Our DFT code, r²SCAN single point (16 atoms, 300 k-points): 21 s on 16 vCPUs (AMD EPYC).", "Together these used 19 vCPU-minutes."]}}